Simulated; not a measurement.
{"formula": "C4H10N4O2", "space_group": "P2_1/c", "property": "spin–orbit splittings at the band edges", "method": {"name": "r²SCAN with spin–orbit coupling", "program": "dft", "known_error": "In our tests on 11 semiconductors with no atom heavier than tellurium, r²SCAN's split-off energies were typically 5% under the measured ones (in Carrier and Wei, arXiv:cond-mat/0403409), while its gaps are usually too narrow, and its spin splittings have had only one test against measurement (Sakano et al., arXiv:1205.3005)."}, "notes": ["The bands, and so the gap, were made self-consistent with spin–orbit coupling, with no atom moved.", "The crystal has an inversion, which with time reversal keeps every level twofold, so no band's spins are split.", "Coordinates of k are in the reciprocal axes of the conventional cell.", "The remaining notes are on the crystal's structure and ground state.", "In a crystal of molecules, the gap in r²SCAN+rVV10 was typically 35 to 45% narrower than by G₀W₀ in our tests."], "caution": "The crystal's structure or ground state is in some doubt; see the notes after the results.", "values": {"r²SCAN_gap_without_the_coupling_eV": 4.68, "r²SCAN_gap_with_the_coupling_eV": 4.68, "valence_top_at": "near k = (0.21, 0, −0.13)", "conduction_bottom_at": "zone-boundary point k = (0, 0.5, 0.5)", "valence_spin_splitting_meV": 0, "valence_spin_splitting_coefficient_α_eV_Å": 0, "conduction_spin_splitting_meV": 0, "conduction_spin_splitting_coefficient_α_eV_Å": 0}, "structure": {"cell": {"a": 4.763, "b": 5.114, "c": 13.035, "beta": 102.75}, "sites": [["C", "4e", 0.0014, 0.0476, 0.0552], ["C", "4e", 0.1893, 0.1074, 0.8908], ["H", "4e", 0.0664, 0.7527, 0.4462], ["H", "4e", 0.1152, 0.6397, 0.2663], ["H", "4e", 0.2206, 0.0388, 0.1036], ["H", "4e", 0.3614, 0.1008, 0.7609], ["H", "4e", 0.3983, 0.055, 0.5661], ["O", "4e", 0.5029, 0.071, 0.3797], ["N", "4e", 0.1919, 0.0407, 0.7898], ["N", "4e", 0.3306, 0.1991, 0.4402]], "relaxed_in": "r²SCAN+rVV10", "starting_structure": "a measured one from the Crystallography Open Database"}, "ground_state": {"method": "r²SCAN+rVV10", "program": "dft", "energy_above_hull_meV_per_atom": 267, "magnetic_order": "none"}, "notes_on_the_results": {"notes": ["Without the coupling, neither edge is a threefold level that lies clear of the other bands, so no split-off energy is given.", "The remaining notes are on the crystal's structure and ground state.", "Its volume ends 5% smaller than in the measured structure from which it began. The calculation leaves out thermal and zero-point expansion.", "Another structure of this formula, a measured one (COD 4503129) in space group P-1, made of separate CH₄ON₂ and C₃H₆ON₂ groups, lies 200 meV per atom below the crystal."]}, "run_times": {"this_property": ["r²SCAN single point (40 atoms, 40 k-points): 12 s on 4 vCPUs (Intel Xeon).", "r²SCAN single point (40 atoms, 120 k-points): 10 s on 16 vCPUs (Intel Xeon).", "r²SCAN single point with band energies, 3 runs (40 atoms, 40 k-points): from 4 s (bands at 30 k-points) to 9 s (bands at 41 k-points) on 16 vCPUs, summing to 18 s.", "r²SCAN+SOC single point with band energies (40 atoms, 40 k-points, with a search for the band edges over many further k-points): 16 s on 16 vCPUs (Intel Xeon).", "Together these used 13 vCPU-minutes."]}}